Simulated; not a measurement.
{"formula": "BaFe3(PO4)3", "space_group": "Imma", "property": "a calculation that gave no result", "of": {"calculation": "the phonons' Boltzmann equation", "settings": {"functional": "r2SCAN+U", "temperature": 300, "grain": 100}}, "method": {"name": "the phonons' Boltzmann equation, for the crystal as relaxed in r²SCAN+U (U = 2.5 eV on Fe)", "program": "dft"}, "notes": ["The remaining notes are on the crystal's structure and ground state.", "In our tests on oxides, the gap in r²SCAN with a U missed measured ones by 0.5 eV on average, and was about as often too wide as too narrow.", "r²SCAN+U can choose the wrong magnetic order, or give one to a crystal that really has none."], "caution": "Some of these results are doubtful; see the notes after them.", "structure": {"cell": {"a": 10.582, "b": 13.516, "c": 6.641}, "sites": [["Ba", "4e", 0, 0.25, 0.3913], ["Fe", "4a", 0, 0, 0], ["Fe", "8g", 0.25, 0.6319, 0.25], ["P", "4e", 0, 0.25, 0.8964], ["P", "8g", 0.25, 0.0716, 0.25], ["O", "8h", 0, 0.1563, 0.0269], ["O", "8i", 0.1174, 0.25, 0.7578], ["O", "16j", 0.1378, 0.0014, 0.7942], ["O", "16j", 0.2164, 0.1339, 0.4336]], "relaxed_in": "r²SCAN+U (U = 2.5 eV on Fe)", "starting_structure": "a calculated one from the Materials Project"}, "ground_state": {"method": "r²SCAN+U", "program": "dft", "energy_above_hull_meV_per_atom": 0, "magnetic_order": "ferrimagnetic", "kind_of_order_is_decided_in_this_method": false}, "notes_on_the_results": {"notes": ["Those differ slightly, which adds to the error of any difference between the runs, and can by itself fail a check.", "The conductivity isn't settled, since in 1 of the 19 pairs of displaced supercells the electrons settled with other magnetic moments than the crystal's at rest, and the calculation of 1 more failed.", "The remaining notes are on the crystal's structure and ground state.", "The magnetic order is undecided, since the lowest states are too close to rank with confidence.", "The gap depends on the order: in r²SCAN+U and on the same k-points, another state, with opposed spins and no net moment, has a gap that is 0.17 eV wider."]}, "run_times": {"this_calculation": ["Drawing of randomly displaced supercells: 3 s on 4 vCPUs (AMD EPYC).", "r²SCAN+U single point, 28 runs (spin-polarised): from 68 s (114 atoms, 4 k-points) to 30 min (190 atoms, 9 k-points) on 16 vCPUs (AMD EPYC), summing to 2.8 h.", "r²SCAN+U single point, with its SCF unconverged, 11 runs (spin-polarised): from 11 min (114 atoms, 4 k-points) to 91 min (190 atoms, 4 k-points) on 16 vCPUs (AMD EPYC), summing to 6.5 h.", "r²SCAN+U single point, with its SCF unconverged (190 atoms, 9 k-points, spin-polarised): 62 min on 32 vCPUs (AMD EPYC).", "r²SCAN+U single point, 10 runs (spin-polarised): from 20 min (114 atoms, 4 k-points) to 5.7 h (190 atoms, 9 k-points) on 32 vCPUs, summing to 20 h.", "r²SCAN+U single point, 3 runs (spin-polarised): from 9.2 min (114 atoms, 4 k-points) to 43 min (190 atoms, 4 k-points) on 16 vCPUs (AMD EPYC), summing to 67 min.", "r²SCAN+U single point, out of memory (190 atoms, 4 k-points, spin-polarised): 11 s on 32 vCPUs (AMD EPYC).", "Together these used 845 vCPU-hours."]}}